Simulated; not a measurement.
{"formula": "Y4BiSeS2", "space_group": "P2/m", "property": "Bader charges", "method": {"name": "r²SCAN, with Bader's analysis of the density", "program": "our DFT code", "known_error": "In our tests on over 100 crystals, our DFT code's and VASP's mean charges of an element differed by 0.01 e in the median, and by about 0.3 e at most, in perchlorates, where our DFT code's match a calculation with all the electrons."}, "notes": ["Sites are numbered by element in the order of the structure's list, and are given only where an element's atoms differ by 0.05 e or more.", "A Bader charge is not an oxidation state: in a salt it's usually smaller, and in an alloy it also counts how the atoms share the space.", "Our own script averages the atoms' charges, and gives any maximum of the density on a bond between two like atoms of a non-metal or metalloid to those atoms.", "Electrons between the atoms, as in an electride, count as an atom's unless the density has a maximum there.", "The values leave out spin–orbit coupling."], "structure": {"cell": {"a": 7.053, "b": 4.069, "c": 7.168, "beta": 109.07}, "sites": [["Y", "2m", 0.2499, 0, 0.7242], ["Y", "2n", 0.2704, 0.5, 0.2832], ["Bi", "1a", 0, 0, 0], ["Se", "1e", 0.5, 0.5, 0], ["S", "1f", 0, 0.5, 0.5], ["S", "1g", 0.5, 0, 0.5]], "relaxed_in": "r²SCAN", "starting_structure": "a calculated one from the Alexandria database"}, "values": {"mean_charges_e": {"Y": 1.71, "Bi": -1.71, "Se": -1.55, "S": -1.79}, "charges_of_unlike_sites_e": {"S1": -1.72, "S2": -1.85}, "mean_basin_volumes_Å3": {"Y": 16.2, "Bi": 40.2, "Se": 32.8, "S": 28.4}}, "ground_state": {"method": "r²SCAN", "program": "our DFT code", "energy_above_hull_meV_per_atom": 53, "magnetic_order": "none"}, "run_times": {"this_property": ["Our DFT code, r²SCAN single point with Bader charges (8 atoms, 432 k-points): 12 s on 16 vCPUs (AMD EPYC)."]}}